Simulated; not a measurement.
{"formula": "CrVSe4", "space_group": "P2/m", "property": "plasma frequency and Fermi velocity", "method": {"name": "r²SCAN+rVV10", "program": "The DFT code and BoltzTraP2 26.3.1", "known_error": "In our tests on 28 metals, its plasma frequencies missed the measured ones by 13% in the median and were mostly too high, most of all in the magnets Fe and FeSn, at 1.7 and 2.6 times the measured."}, "notes": ["BoltzTraP2 interpolated the bands from 1208 irreducible k-points. The sums over the Fermi surface are at 300 K, without spin–orbit coupling. The plasma frequency is Drude's, unscreened. All electrons are taken to have one mean free path λ, which isn't calculated. Correlations that make electrons heavier are left out.", "These are the figures of the magnetic order that is given, and can change much with that order.", "The remaining notes are on the crystal's structure and ground state.", "Without a U, r²SCAN+rVV10 can turn an insulating sulfide or selenide with moments into a metal, as r²SCAN did GaV₄S₈ in our tests, though most such metals had no gap in HSE06 either.", "r²SCAN+rVV10 can give a metal moments that are too large, or that the real one lacks, and can choose the wrong order."], "caution": "The crystal's structure or ground state is in some doubt; see the notes after the results.", "structure": {"cell": {"a": 6.039, "b": 3.459, "c": 5.89, "beta": 89.94}, "sites": [["Cr", "1a", 0, 0, 0], ["V", "1e", 0.5, 0.5, 0], ["Se", "2m", 0.3328, 0, 0.7471], ["Se", "2n", 0.1683, 0.5, 0.2501]], "relaxed_in": "r²SCAN+rVV10", "starting_structure": "a calculated one from the Alexandria database"}, "values": {"plasma_frequency_eV": 2.57, "rms_fermi_velocity_1e5_m_per_s": 3.27, "resistivity_times_mean_free_path_1e-16_ohm_m2": 28.0, "lowest_plasma_frequency_eV": 2.09, "highest_plasma_frequency_eV": 3.02, "resistivity_times_mean_free_path_along_best_axis_1e-16_ohm_m2": 19.7, "resistivity_times_mean_free_path_along_worst_axis_1e-16_ohm_m2": 40.1, "spin_polarisation_of_current_percent": 0}, "ground_state": {"method": "r²SCAN+rVV10", "program": "dft", "energy_above_hull_meV_per_atom": 43, "magnetic_order": "ferromagnetic", "kind_of_order_is_decided_in_this_method": false}, "notes_on_the_results": {"notes": ["The plasma frequency is 3.02 eV at 2° from the normal to the bc plane, 2.50 along b and 2.09 at 2° from c, with a root mean square of 2.57.", "The resistivity times λ is 19.7 × 10⁻¹⁶ Ω m² at 3° from the normal to the bc plane, 31.9 along b and 40.1 at 3° from c, with a harmonic mean of 28.0.", "The mean plasma frequency is 1.81 eV for the majority spin and 1.82 eV for the minority spin, which add in squares. In these sums the two spins have 0.40 and 0.08 states per eV and atom, with root-mean-square velocities of 2.54 and 5.61 × 10⁵ m/s. With one relaxation time, the current's spin polarisation is 0%.", "The remaining notes are on the crystal's structure and ground state.", "The crystal's relaxation moved far from the starting structure.", "The magnetic order is undecided, since the lowest states are too close to rank with confidence."]}, "run_times": {"this_property": ["r²SCAN+rVV10 single point with band energies, 6 runs (6 atoms, 720 k-points, spin-polarised): from 20 s (bands at 320 k-points) to 38 s (bands at 168 k-points) on 16 vCPUs, summing to 2.6 min.", "BoltzTraP2, band interpolation and Boltzmann transport, 3 runs (6 atoms, 8 bands): from 7 s (462 irreducible k-points) to 12 s (1,208 irreducible k-points) on 4 vCPUs (AMD EPYC), summing to 27 s.", "Together these used 43 vCPU-minutes."]}}